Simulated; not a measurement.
{"property": "binding of a point defect to a dislocation", "host": "GaAs", "host_structure": "zinc-blende", "dislocation": "90° Shockley partial", "burgers_vector": "1/6⟨112⟩, 2.31 Å long", "line": "⟨110⟩", "glide_plane": "{111}", "core": "Ga core", "form": "glide set, with the double-period reconstruction", "defect": "Ti in place of Ga", "series": ["Substitutes for Ga, and its vacancy, at the 90° Shockley partial (Ga core; double period) in GaAs, by defect", "Ti in place of Ga at the dislocations of GaAs, by dislocation"], "definition": "The defect's energy in the perfect crystal less that at its best place found at the core, each over the same cell without it, so that a positive value means attraction. The defect is defined by the atoms added and removed, and may take any shape. The main value has the Fermi level at the middle of each method's own gap, and on each side the charge that HSE06 makes stable there, among those found. The cores' own bands keep their filling.", "cell": "A periodic cell of 576 atoms, 16.0 Å long along the line, has two straight dislocations of opposite sign, joined by a ribbon of intrinsic stacking fault. Each lies 20 Å from the nearest other, and the cell was strained to cancel its mean stress, except along the line. The two cores are chemically unlike, and can carry opposite charges, which shifts each one's electrostatic potential. One dislocation takes the defect.", "method": "Plane-wave PAW DFT in our DFT code, at 0 K, with no vibrations or spin–orbit coupling. Every run has a cutoff of 330 eV (the middle of its fade, and below the program's default for many elements), with our DFT code's larger frozen core for As, and Gaussian smearing of 0.01 eV. r²SCAN relaxed the structures, at its own lattice. The values in HSE06 and a dielectric-dependent r²SCAN hybrid (8.6% exact exchange, which is 1/ε∞ in r²SCAN) are single points on those. Each supercell's energy follows our DFT code's search for lower electronic states, magnetic ones included. The reference is a perfect supercell of 576 atoms with the same length along the line. Forces are under 0.02 eV/Å, at the k-point (¼, ¼, ¼). Charged cells have Kumagai and Oba's correction, with r²SCAN's static permittivity (a mean of 13.7), and the two cells are aligned by the potential at the atoms farthest from the cores. A charge counts only where our own test finds its carriers bound to the defect, and not spread through the cell or along a core. A carrier that only a hybrid's own relaxation would trap is missed.", "search": "At the core the learned potential PET-MAD made 64 relaxations, from unlike sites and from random leaps. At each charge of the main search another learned potential relaxed 44 starts. DFT relaxed 23 structures: the lowest of those and some sites picked for their strain or bonding, and at other charges its own lowest and some with a bond opened, and some for their likeness to the crystal's best. The perfect crystal was searched likewise, with 3 in DFT.", "known_errors": "This kind of calculation missed its small check against measurements. In Si, r²SCAN binds neutral O 44% and neutral B 90% more strongly than measured, and neutral Au 53% more weakly, though measurements average over sites. A weaker check of sites, mostly against images of nitride alloys, passed with 9 of 10: in eight cases in GaN, AlN and diamond (four from one experiment) r²SCAN puts the solute on the observed side of the core, as its size alone would, and in GaN it picks the dislocation that gathers more Al, but not the one that gathers more Mg. Binding energies in other hosts, and the charge levels, are unchecked. In 15 repeats, a cell with 1.8 times the atoms changed r²SCAN's binding by 0.025 eV (3%) on average, and by up to 0.08 eV (20%) for a charged dopant in GaAs. In 5, a longer line changed it by 0.016 eV (1%) on average. In 29 random cases, two searches from different seeds, one twice as wide and neither with exchanges of atoms, gave main values within 0.05 eV in 25. For a vacancy and an interstitial in SiC they differed by 0.6 and 0.7 eV (19 and 66%). In 6 cases the energy at some charge differed by over 0.1 eV, so the other charges and the levels are less sure. On 67 bindings in 14 semiconductors, r²SCAN in VASP differed by 0.024 eV (2%) on average, and at most by 0.18 eV (43%), for Cu in InP. That leaves out five in which VASP ended in another spin state, and those in which it gave no value. In 58 tests of r²SCAN, PBEsol and RPBE on small cells, these settings gave forces within 0.5% of those at 600 eV with the default cores.", "charge": {"at_the_core": 0, "in_the_perfect_crystal": 0}, "binding_energy_eV": {"r²SCAN": 0.48, "HSE06": 0.48, "dielectric-dependent r²SCAN hybrid": 0.49}, "by_charge": {"+3": {"r²SCAN at the core": "4 As + 2 Ga at 2.49–2.94 Å, 0.0 μB, but not stable while the clean core is neutral, so the core itself may hold these carriers", "r²SCAN in the perfect crystal": "not calculated"}, "+2": {"r²SCAN at the core": "4 As + 2 Ga at 2.53–2.91 Å, 1.0 μB", "r²SCAN in the perfect crystal": "not calculated"}, "+1": {"r²SCAN at the core": "4 As at 2.46–2.51 Å, 0.0 μB", "r²SCAN in the perfect crystal": "4 As at 2.47–2.48 Å, 0.0 μB"}, "0": {"r²SCAN at the core": "4 As at 2.50–2.60 Å, 1.0 μB", "r²SCAN in the perfect crystal": "4 As at 2.51 Å, 1.0 μB", "binding_eV": {"r²SCAN": 0.48, "HSE06": 0.48}}, "−1": {"r²SCAN at the core": "leaves electrons in a band", "r²SCAN in the perfect crystal": "4 As at 2.52 Å, 2.0 μB"}}, "charge_levels": {"about": "Transitions between the charges that count, in eV above the perfect crystal's valence edge, so with no shallow, hydrogen-like ones. HSE06 has only the charges that r²SCAN makes stable, or nearly so, in or near its gap, at the core or in the crystal. The core's are given only within the window in which the clean core stays neutral, as judged by the clean array's bands and by opening a bond to trap two carriers. Here it's narrowed by a deeper trap, which separate runs found by relaxing a guest's charged form without the guest.", "r²SCAN": {"crystal's_gap": 0.96, "in_the_perfect_crystal": {"+1/0": 0.37}, "window": [0.25, 0.82], "at_the_core": {"+1/0": 0.5}, "binding_eV_with_the_Fermi_level_at_the_window's_ends": [0.48]}, "HSE06": {"crystal's_gap": 1.36, "in_the_perfect_crystal": {"+1/0": 0.29, "0/−1": 1.17}, "window": [0.48, 1.19], "at_the_core": {"+2/0": 0.53}, "binding_eV_with_the_Fermi_level_at_the_window's_ends": [0.46]}}, "by_place": {"about": "r²SCAN's binding at each unlike place that it relaxed, with the charge 0 there and in the perfect crystal. It leaves out 2 where the defect didn't hold that charge or the other dislocation changed, which may be lower.", "columns": ["x from the core's middle (Å)", "y", "the clean site's volume (% over the crystal's)", "nearest atoms", "binding (eV)"], "rows": [[-0.2, -2.7, 6.9, "4 As at 2.50–2.60 Å", 0.48], [0.0, -2.7, 5.7, "4 As at 2.49–2.63 Å", 0.37], [9.2, -9.4, 0.1, "4 As at 2.50–2.52 Å", 0.01, "between the dislocations"], [-0.7, 0.5, -0.3, "3 As + 1 Ga at 2.47–2.60 Å", -0.06]]}, "structures_in_r²SCAN": {"about": "Of the main states. Atoms are given in Å from the guest, with z along the line, and at the core y normal to {111}. The crystal's nearest neighbours are 2.45 Å apart. A Löwdin charge depends on its basis, and suits only a comparison of the two places.", "clean_core": {"period_ang": 8.02, "in_8.02_ang_of_line": {"rings_of_3_4_5_or_7_atoms": {"5": 4, "7": 8}, "atoms_without_their_four_usual_neighbours": {"Ga bonded to 3 As and 1 Ga": 4}}, "shortest_and_longest_bonds_ang": {"Ga–As": [2.4, 2.6], "Ga–Ga": [2.47, 2.47]}, "least_and_greatest_bond_angle_deg": [92, 136]}, "at_the_core": {"ang_from_the_core's_middle": 2.7, "side": "away from the extra half-plane (stretched)", "clean_site's_Voronoi_volume_percent_over_the_crystal's": 6.9, "clean_site's_neighbours": {"As": 4}, "nearest_atoms": "4 As at 2.50–2.60 Å", "ang_off_its_site": 0.11, "host_atoms_that_moved_over_0.3_bonds": 0, "Lowdin_charge_e": 0.93, "moment_added_to_the_cell_muB": 1.0, "guest's_Hirshfeld_moment_muB": 0.96, "atoms": ["Ti 0.00 0.00 0.00", "As -0.82 2.33 -0.34", "As -2.39 -0.91 0.10", "As 1.41 -0.88 -1.95", "As 1.43 -0.92 1.96", "Ga 0.73 3.25 1.35", "Ga 0.32 -0.08 3.99", "Ga 0.32 -0.06 -4.02", "Ga -2.27 -3.38 0.09", "Ga -3.60 -0.12 -1.92", "Ga 1.32 -3.36 -1.94", "Ga -3.56 -0.10 2.13", "Ga 1.33 -3.38 2.05", "Ga 3.80 -0.11 -1.91", "Ga -0.61 3.32 -2.65", "Ga 3.84 -0.14 2.08", "Ga -3.06 3.18 0.12"]}, "in_the_perfect_crystal": {"nearest_atoms": "4 As at 2.51 Å", "ang_off_its_site": 0.0, "host_atoms_that_moved_over_0.3_bonds": 0, "Lowdin_charge_e": 0.92, "moment_added_to_the_cell_muB": 1.0, "guest's_Hirshfeld_moment_muB": 0.88, "relaxation_volume_from_the_cell's_pressure_ang3": 5.9, "atoms": ["Ti 0.00 0.00 0.00", "As 1.20 -0.85 -2.04", "As -0.02 2.51 0.00", "As 1.20 -0.85 2.04", "As -2.37 -0.82 0.00", "Ga 0.00 0.00 4.02", "Ga 0.00 0.00 -4.02", "Ga 2.32 3.28 0.00", "Ga -2.32 -3.28 0.00", "Ga -1.17 3.30 -2.01", "Ga -1.17 3.30 2.01", "Ga -3.50 0.00 -2.01", "Ga -3.50 0.00 2.01", "Ga 3.50 -0.01 2.02", "Ga 1.17 -3.30 -2.02", "Ga 3.50 -0.01 -2.02", "Ga 1.17 -3.30 2.02"]}}, "run_times": ["r²SCAN relaxation of the host alone in the dipole's cell, with a search for lower electronic states, in our DFT code (576 atoms): 49 s on one H100.", "a search of a defect's sites and shapes, with the learned potential PET-MAD, 2 runs (576 atoms): 213 to 272 s each on 16 vCPUs (AMD EPYC).", "r²SCAN relaxation of the defect in the dipole's cell, with a search for lower electronic states, in our DFT code, 23 runs (576 atoms): 85 to 298 s each on one H100.", "relaxations with a learned potential, and not DFT, 8 runs (576 atoms): 4 to 12 s each on one shared H100.", "r²SCAN relaxation of the host after the guest has left, in the dipole's cell, with a search for lower electronic states, in our DFT code, 4 runs (576 atoms): 54 to 79 s each on one H100.", "HSE06 single point of the defect in the dipole's cell, with a search for lower electronic states, in our DFT code, 5 runs (576 atoms): 133 to 480 s each on one H100.", "HSE06 single point of the host alone in the dipole's cell, with a search for lower electronic states, in our DFT code (576 atoms): 87 s on one H200.", "r²SCAN relaxation of carriers that the clean core traps, in the dipole's cell, with a search for lower electronic states, in our DFT code, 2 runs (576 atoms): 49 to 93 s each on one H200.", "HSE06 single point of carriers that the clean core traps, in the dipole's cell, with a search for lower electronic states, in our DFT code (576 atoms): 87 s on one H200.", "dielectric-dependent r²SCAN hybrid single point of the defect in the dipole's cell, with a search for lower electronic states, in our DFT code (576 atoms): 246 s on one H100.", "dielectric-dependent r²SCAN hybrid single point of the host alone in the dipole's cell, with a search for lower electronic states, in our DFT code (576 atoms): 120 s on one H200.", "r²SCAN relaxation of the host alone in the perfect supercell, with a search for lower electronic states, in our DFT code (576 atoms): 41 s on one H100.", "r²SCAN relaxation of the defect in the perfect supercell, with a search for lower electronic states, in our DFT code, 3 runs (576 atoms): 82 to 144 s each on one H100.", "HSE06 single point of the defect in the perfect supercell, with a search for lower electronic states, in our DFT code, 3 runs (576 atoms): 124 to 428 s each on one H100.", "HSE06 single point of the host alone in the perfect supercell, with a search for lower electronic states, in our DFT code (576 atoms): 87 s on one H200.", "dielectric-dependent r²SCAN hybrid single point of the defect in the perfect supercell, with a search for lower electronic states, in our DFT code (576 atoms): 572 s on one H100.", "dielectric-dependent r²SCAN hybrid single point of the host alone in the perfect supercell, with a search for lower electronic states, in our DFT code (576 atoms): 114 s on one H200."]}